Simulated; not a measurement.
{"formula": "YbIn2S4", "space_group": "Cccm", "property": "band gap under pressure", "method": {"name": "r²SCAN, from cells of slightly less and more volume with the shape and atoms relaxed, at 0 K", "program": "dft", "known_error": "In our tests of r²SCAN on nine mostly stiff crystals without moments, the gap's dE/d ln V was on average 1.0 eV from the measured one and its dE/dP 7 meV per GPa, though a soft crystal's error per GPa can be many times that."}, "notes": ["The remaining notes are on the crystal's structure and ground state.", "r²SCAN binds trivalent Yb too weakly, by about 0.6 eV for each Yb atom beyond its usual error, and divalent YbCl₂ by 0.4, in our tests against measurement.", "r²SCAN puts ytterbium's filled 4f states too high, so the real gap may be much wider than r²SCAN's."], "caution": "Some of these results are doubtful; see the notes after them.", "values": {"gap_slope_with_pressure_meV_per_GPa": null, "gap_slope_with_log_volume_eV": null, "least_direct_gap_slope_with_log_volume_eV": null, "hydrostatic_bulk_modulus_GPa": 40.3}, "structure": {"cell": {"a": 6.573, "b": 10.042, "c": 10.129}, "sites": [["Yb", "4a", 0, 0, 0.25], ["In", "8l", 0.0043, 0.2844, 0], ["S", "8k", 0.25, 0.25, 0.1848], ["S", "8l", 0.2092, 0.9322, 0]], "relaxed_in": "r²SCAN", "starting_structure": "a calculated one from the Materials Project"}, "ground_state": {"method": "r²SCAN", "program": "dft", "energy_above_hull_meV_per_atom": 66, "band_gap_eV": 0.06, "band_gap_with_spin_orbit_eV": 0.0, "magnetic_order": "none"}, "notes_on_the_results": {"notes": ["With 1% less and more volume (steps of 0.01 in ln V), and the shape and atoms relaxed, the pressure changes by +0.41 and −0.39 GPa, which is a bulk modulus of 40.3 GPa. Each 1% of volume changes a by 0.15%, b by 0.51% and c by 0.34%.", "The r²SCAN gap falls under 0.05 eV, which counts as none, when stretched, so no slope is given. From the squeezed cell to the stretched one, the conduction bands begin 0.078, 0.058 and 0.038 eV above the top of the valence bands.", "Spin–orbit coupling closes the gap in r²SCAN, so these values, which leave it out, may be far off.", "The remaining notes are on the crystal's structure and ground state.", "Spin–orbit coupling takes the ground state's density of states at the Fermi level from 0.00 to 5.62 per eV per atom."]}, "run_times": {"this_property": ["r²SCAN relaxation in a fixed cell, 6 runs (14 atoms, 256 k-points): from 15 s (1 step) to 31 s (4 steps) on 16 vCPUs (AMD EPYC), summing to 2.4 min.", "r²SCAN single point with band energies, 3 runs (14 atoms, 144 k-points, bands at 134 k-points): 21 to 24 s each on 16 vCPUs (AMD EPYC), summing to 67 s.", "Together these used 57 vCPU-minutes."]}}